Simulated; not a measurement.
{"formula": "Rb2ZnCrS4", "space_group": "Fddd", "property": "orbital make-up of the electronic states", "method": {"name": "r²SCAN+rVV10, with Löwdin's projections of the states", "program": "our DFT code", "known_error": "In our tests on 61 crystals, our DFT code and VASP agreed within 0.05 eV on a centre and 1 point on a share nine times in ten, but another choice of orbitals often changes a share by 10 to 60% of itself, and typically moves a centre by 0.1 eV, or by 0.3 for an early metal's d and 0.7 for a metal's p."}, "notes": ["Our DFT code projects the states on free atoms' orbitals, made orthogonal by Löwdin's method, and our own script averages over energy, so counts and shares are approximate.", "A shell's centre is the mean energy of the middle 80% of its filled states, over all its element's atoms, and its marks are the means around their 10% and 90% points. Its count includes its share of the bonds, so a formally empty shell has one too.", "In our tests against measurement (in arXiv:1505.05245 and arXiv:2007.11150), r²SCAN put the d states of Zn and Cd 1.6 to 3.2 eV too high.", "Energies are from the valence-band top, and states are counted down to −17 eV. A shell may have gaps between its marks, so its centre is a mean and needn't be a level. Weight in a distant band can pull a mark far out, and the centre too.", "The shares of the highest filled and the lowest empty state are means over any states that are degenerate with them. Those within 0.3 eV can differ, since a flatter band nearby can outweigh that state.", "The rest of the states lies in shells that aren't named, such as most elements' outer s, or in no orbital, as between the atoms. Most metals' empty p shells aren't projected on, so their neighbours' counts and shares take in part of that weight.", "These states are calculated without spin–orbit coupling, which would split Rb 4p.", "The remaining notes are on the crystal's structure and ground state.", "Without a U, the gap in r²SCAN+rVV10 of a compound with moments on an open d shell can be several times too narrow.", "r²SCAN+rVV10 can choose the wrong magnetic order, or give one to a crystal that really has none."], "structure": {"origin_choice": 2, "cell": {"a": 5.639, "b": 13.105, "c": 23.309}, "sites": [["Rb", "16g", 0.125, 0.125, 0.3025], ["Zn", "8a", 0.125, 0.125, 0.125], ["Cr", "8b", 0.125, 0.125, 0.625], ["S", "32h", 0.1077, 0.2792, 0.8223]], "relaxed_in": "r²SCAN+rVV10", "starting_structure": "a calculated one from the Alexandria database"}, "values": {"filled_shells": {"Rb 4p": {"electrons_per_atom": 6.0, "centre_eV": -10.81, "lower_mark_eV": -10.9, "upper_mark_eV": -10.7}, "Zn 3d": {"electrons_per_atom": 10.0, "centre_eV": -6.68, "lower_mark_eV": -6.8, "upper_mark_eV": -6.1}, "Cr 3d": {"electrons_per_atom": 4.8, "centre_eV": -2.57, "lower_mark_eV": -5.7, "upper_mark_eV": -0.3}, "S 3p": {"electrons_per_atom": 4.9, "centre_eV": -2.43, "lower_mark_eV": -4.3, "upper_mark_eV": -0.8}}, "shares_within_0.3_eV_of_the_valence_band_top_percent": {"S 3p": 56, "Cr 3d": 39, "the rest": 5}, "shares_within_0.3_eV_of_the_conduction_band_bottom_percent": {"Cr 3d": 50, "S 3p": 40, "the rest": 10}, "shares_of_the_highest_filled_state_percent": {"S 3p": 58, "Cr 3d": 37, "the rest": 4}, "shares_of_the_lowest_empty_state_percent": {"Cr 3d": 53, "S 3p": 32, "Zn 3d": 1, "the rest": 14}}, "ground_state": {"method": "r²SCAN+rVV10", "program": "our DFT code", "energy_above_hull_meV_per_atom": 67, "magnetic_order": "antiferromagnetic"}, "notes_on_the_results": {"notes": ["The highest energy at which Rb 4p holds most of the states is −10.63 eV, and the next band begins 3.75 eV above that."]}, "run_times": {"this_property": ["Our DFT code, r²SCAN+rVV10 single point with density of states (32 atoms, 36 k-points, 240-point k-mesh for the density of states, spin-polarised): 5.4 min on 16 vCPUs (Intel Xeon)."]}}